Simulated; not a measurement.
{"formula": "Ba3Fe2O6", "space_group": "I4/mmm", "property": "effective masses", "method": {"name": "r²SCAN+U without spin–orbit coupling or phonons, as the bare bands' conductivity masses, averaged over each edge's carriers at 300 K", "program": "The DFT code and BoltzTraP2 26.3.1", "known_error": "We have no test on magnets, whose masses depend strongly on the functional and the U."}, "notes": ["A carrier's mass is the harmonic mean over directions.", "The distance to the next band is the least at one k-point, among the states within 0.1 eV of the edge.", "The moments are held in their order, which a real crystal may have lost at 300 K. Another order, even of nearly the same energy, can halve or double a heavy mass.", "Values are capped at 50 mₑ. A heavier mass is only rough, and the interpolation's noise can make it far too light.", "These masses can depend strongly on the U, and with the same U two codes differed by a quarter in one of our tests. Real carriers in such a crystal may hop as small polarons, which are left out.", "The remaining notes are on the crystal's structure and ground state.", "In our tests on oxides, the gap in r²SCAN with a U missed measured ones by 0.5 eV on average, and was about as often too wide as too narrow.", "r²SCAN+U can choose the wrong magnetic order, or give one to a crystal that really has none."], "values": {"electron_mass_mₑ": 1.2, "electron_masses_by_direction_mₑ": {"in the ab plane": 1.0, "along c": 1.8}, "electron_density_of_states_mass_mₑ": 1.2, "effective_density_of_conduction_states_at_300_K_per_cm3": 3.1e+19, "distance_to_the_next_conduction_band_of_its_spin_eV": 0.57, "hole_mass_mₑ": 1.4, "hole_masses_by_direction_mₑ": {"in the ab plane": 0.93, "along c": "over 50"}, "hole_density_of_states_mass_mₑ": 6.6, "effective_density_of_valence_states_at_300_K_per_cm3": 4.3e+20, "distance_to_the_next_valence_band_of_its_spin_eV": 0.0}, "structure": {"cell": {"a": 4.003, "c": 21.476}, "sites": [["Ba", "2a", 0, 0, 0], ["Ba", "4e", 0, 0, 0.1809], ["Fe", "4e", 0, 0, 0.3963], ["O", "4e", 0, 0, 0.3083], ["O", "8g", 0, 0.5, 0.0872]], "relaxed_in": "r²SCAN+U (U = 2.5 eV on Fe)", "starting_structure": "a calculated one, made by putting other elements into a structure from the Materials Project or the Crystallography Open Database and relaxing it with the learned potential PET-OMat"}, "ground_state": {"method": "r²SCAN+U", "program": "dft", "energy_above_hull_meV_per_atom": 0, "magnetic_order": "antiferromagnetic"}, "notes_on_the_results": {"notes": ["Holes: 0.93 mₑ in the ab plane and over 870 along c, with a harmonic mean of 1.39. Their density-of-states mass, with all bands and valleys, is 6.61 mₑ. Two bands of one spin meet at the edge.", "The magnetic cell is twice as large as the crystal's primitive cell. That folds the bands, so the next band can be the same one, brought from another wavevector."]}, "run_times": {"this_property": ["r²SCAN+U single point with band energies, 6 runs (22 atoms, 128 k-points, spin-polarised): from 18 s (bands at 1 k-point) to 88 s (bands at 255 k-points) on 16 vCPUs (AMD EPYC), summing to 5.4 min.", "BoltzTraP2, band interpolation and Boltzmann transport (22 atoms, 12 bands, 464 irreducible k-points): 5 s on 4 vCPUs (AMD EPYC).", "Together these used 87 vCPU-minutes."]}}